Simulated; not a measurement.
{"formula": "NiIrTe4", "space_group": "P2/m", "property": "relaxed structure and formation energy", "method": {"name": "r²SCAN+rVV10", "program": "dft", "known_error": "On layered crystals in our tests, it missed measured formation enthalpies by 0.08 eV per atom and volumes by 1.9% on average. Its competing phases and elements may have used one too. Put on one zero, their energies agreed within 0.13 meV per atom in nine of ten, but about one magnetic run in fifty ended in another state."}, "notes": ["A learned potential took the relaxation's first steps, and DFT finished it. No distortion of lower symmetry was looked for, except any that an order of spins or orbitals brings, so the crystal may be unstable against one.", "The values with spin–orbit coupling rest on a further run, with no atom moved. All the others leave it out.", "The hull is built from a list of measured and predicted phases of these elements, in the same method. Most of those were relaxed by a learned potential and then loosely by DFT, which in a few left the potential's cell as it was.", "In our tests the cohesive energies of 22 transition metals missed by 0.4 eV per atom on average, and a compound carries its elements' errors in proportion.", "The states at the Fermi level are averaged over about 0.1 eV.", "A label such as Te1 counts that element's sites, in the structure's order.", "The formation energy is relative to ferromagnetic fcc Ni, fcc Ir and trigonal Te.", "Our list of phases has no other structure of this formula, so none was compared."], "structure": {"cell": {"a": 5.341, "b": 3.94, "c": 6.745, "beta": 90.6}, "sites": [["Ni", "1a", 0, 0, 0], ["Ir", "1f", 0, 0.5, 0.5], ["Te", "2m", 0.2591, 0, 0.3386], ["Te", "2n", 0.235, 0.5, 0.845]], "relaxed_in": "r²SCAN+rVV10", "before_relaxation": {"source": "a calculated one from the Alexandria database", "space_group": "P2/m", "cell": {"a": 5.387, "b": 3.975, "c": 6.835, "beta": 90.26}, "sites": [["Ni", "1a", 0, 0, 0], ["Ir", "1f", 0, 0.5, 0.5], ["Te", "2m", 0.2549, 0, 0.334], ["Te", "2n", 0.2356, 0.5, 0.8419]]}}, "values": {"formation_energy_eV_per_atom": -0.287, "energy_above_hull_meV_per_atom": 5, "cohesive_energy_eV_per_atom": 4.04, "band_gap_eV": 0.0, "states_at_fermi_level_per_eV_per_atom": 0.33, "unenhanced_sommerfeld_coefficient_mJ_per_K2_per_mol_of_atoms": 0.77, "density_g_per_cm3": 8.91, "volume_Å3_per_atom": 23.66, "magnetic_order": "none", "formation_energy_with_spin_orbit_eV_per_atom": -0.28, "band_gap_with_spin_orbit_eV": 0.0, "states_at_fermi_level_with_spin_orbit_per_eV_per_atom": 0.32, "dimensions_of_bonding": 2, "is_polar": false, "nearest_neighbours_Å": {"Ni–Te": 2.56, "Ir–Te": 2.63}, "neighbours": {"Ni": "6 Te (4 at 2.56 and 2 at 2.66 Å) [NiTe₆ octahedron, angles 80 to 100°]", "Ir": "6 Te (2 at 2.63 and 4 at 2.65 Å) [IrTe₆ octahedron, angles 83 to 97°]", "Te1": "2 Ir at 2.65 Å and 1 Ni at 2.66 Å", "Te2": "2 Ni at 2.56 Å and 1 Ir at 2.63 Å"}, "shortest_distances_of_other_pairs_Å": {"Ni–Ir": 3.91, "Ni–Ni": 3.94, "Ir–Ir": 3.94}, "lowest_mixture_of_other_formulas": [{"formula": "IrTe2", "space_group": "C2/m", "share_of_atoms": 0.5, "formation_energy_eV_per_atom": -0.341, "structure_is_from": "the Materials Project"}, {"formula": "NiTe2", "space_group": "P-3m1", "share_of_atoms": 0.5, "formation_energy_eV_per_atom": -0.245, "structure_is_from": "the Materials Project"}], "energy_above_that_mixture_meV_per_atom": 5}, "notes_on_the_results": {"notes": ["Through its 6 Te, Ni shares edges with 2 Ni and 4 Ir. Through its 6 Te, Ir shares edges with 4 Ni and 2 Ir.", "The strongest bonds, judged by their lengths, form layers, and the shortest contact between those is Te–Te at 3.35 Å.", "The relaxed crystal is itself among the listed phases, one built by analogy with a form of NiCoTe₄.", "No lower state came from starting with parallel or opposed spins."]}, "run_times": {"relaxation_and_ground_state": ["The learned potential PET-OMat, first guess at the structure, which DFT may not use (6 atoms): 7 s on 4 vCPUs (Intel Xeon).", "r²SCAN+rVV10 single point, 8 runs (6 atoms): from 10 s (224 k-points, light settings) to 22 s (224 k-points, spin-polarised, light settings) on 4 vCPUs (AMD EPYC), summing to 2.1 min.", "r²SCAN+rVV10 single point, 5 runs (12 atoms, spin-polarised, light settings): from 13 s (112 k-points) to 19 s (128 k-points) on 16 vCPUs (AMD EPYC), summing to 76 s.", "r²SCAN+rVV10 relaxation, 2 runs (6 atoms): 20 s (280 k-points, 9 steps) and 23 s (630 k-points, 8 steps) on 16 vCPUs (AMD EPYC).", "r²SCAN+rVV10 single point with band energies (6 atoms, 320 k-points, bands at 420 k-points): 12 s on 16 vCPUs (AMD EPYC).", "r²SCAN+rVV10 single point with density of states (6 atoms, 144 k-points, 1,152-point k-mesh for the density of states): 13 s on 16 vCPUs (AMD EPYC).", "r²SCAN+rVV10+SOC single point with density of states (6 atoms, 144 k-points, 1,152-point k-mesh for the density of states): 28 s on 16 vCPUs (AMD EPYC).", "Together these used 55 vCPU-minutes."]}}